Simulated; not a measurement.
{"formula": "Er2MgSe4", "space_group": "Fd-3m", "property": "point defect", "of": {"defect": "Tm on Er's site"}, "method": {"name": "HSE06 supercell at one k-point, with the atoms held where r²SCAN+rVV10 left them after a search in PBEsol, and corrected for its size, with the 4f electrons of Tm held in the core, as many as Tm³⁺ has", "program": "VASP 6.6.1, with our DFT code for the band gap and the permittivities, and pydefect 0.10.1 for the correction", "known_error": "This sort of defect wasn't checked systematically, but donors' levels deeper than 0.1 eV were 0.3 eV from measured ones on average, and anion vacancies' 0.5 eV; any level at which the 4f shell of Tm gains or loses an electron is missing, and so is any charge that needs one."}, "notes": ["Charges from +2 to −2 were calculated, in a supercell of 56 atoms whose images lie 11.5 Å apart. There, at one mean-value k-point, away from Γ, VASP relaxed 13 defect structures with PBEsol, and then, with r²SCAN+rVV10, the best at each charge that the defect held. A relaxation stops, often at its first step in the second functional, once it is predicted to gain under 4 meV more in the first or 8 meV in the second, and that gain is counted. One that runs out of steps may have up to 50 meV left. The size correction (after Kumagai and Oba) uses a static permittivity of 12.3.", "The 4f electrons of Tm are held in the core, so any band edge, level or trapping that they would bring is left out.", "An electron that might trap itself beside it wasn't sought. Only the nearest neighbours are listed, so longer bonds may be left out.", "The remaining notes are on the crystal's structure and ground state.", "Er is calculated as trivalent, with its 4f electrons held in the core, so their moment and levels are left out. Its PAW file is pslibrary's, regenerated with an added f projector that was set by agreement with VASP.", "The gap in r²SCAN+rVV10 is typically 20 to 30% too narrow, by our tests."], "caution": "The crystal's structure or ground state is in some doubt; see the notes after the results.", "structure": {"origin_choice": 2, "cell": {"a": 11.488}, "sites": [["Er", "16c", 0, 0, 0], ["Mg", "8b", 0.375, 0.375, 0.375], ["Se", "32e", 0.2452, 0.2452, 0.2452]], "relaxed_in": "r²SCAN+rVV10", "starting_structure": "a calculated one from the Materials Project"}, "values": {"host_band_gap_eV": 2.18, "stable_charges": [0], "transition_levels": []}, "ground_state": {"method": "r²SCAN+rVV10", "program": "our DFT code", "energy_above_hull_meV_per_atom": 4, "magnetic_order_without_4f_moments": "none"}, "notes_on_the_results": {"notes": ["VASP then ran HSE06 on one of the defect's structures and on the perfect cell, with the atoms held. Those are the states that were stable in r²SCAN or might become so, and the hybrid hasn't tested any other charge. The valence-band top is the perfect cell's highest level, moved by r²SCAN's step from its k-point to the true top, and the gap of 2.2 eV is HSE06's by our DFT code. The 4f electrons of Er are held in the core, so any band edge, level or trapping that they would bring is left out.", "The defect is neutral at every Fermi level, with no level found in the gap. No positive state was found to be stable in the gap. No negative state was found to be stable in the gap.", "Counting from the valence-band top, the study from r²SCAN+rVV10's energies, in the same gap, has no level in the gap.", "At a charge of 0, it has 6 Se at 2.81 Å, where Er had 6 Se at 2.82 Å.", "The remaining notes are on the crystal's structure and ground state.", "Learned potentials relaxed some other structures of this formula and put them higher, and DFT didn't calculate them, so one may still be lower."]}, "run_times": {"this_property": ["Our DFT code, r²SCAN single point, 2 runs (14 atoms): 7 s (3×3×3 k-mesh) and 19 s (5×5×5 k-mesh) on 4 vCPUs.", "Our DFT code, r²SCAN single point with band energies, 3 runs (14 atoms): from 10 s (3×3×3 k-mesh, bands at 2 k-points) to 14 s (3×3×3 k-mesh, bands at 22 k-points) on 4 vCPUs, summing to 36 s.", "Our DFT code, HSE06 single point (14 atoms, 3×3×3 k-mesh): 22 s on 16 vCPUs (AMD EPYC).", "Our DFT code, r²SCAN DFPT Γ-point phonons, permittivity and Born charges with their ground state (14 atoms, 4×4×4 k-mesh, 6×6×6 k-mesh for the field's response in a reduced basis): 4.2 min on 16 vCPUs (AMD EPYC).", "pydefect, finite-size charge corrections, 13 runs: 2 s each on 4 vCPUs, summing to 26 s.", "Its runs, timed or not, include those on the perfect crystal, and the semilocal search for the defect's structures."]}}